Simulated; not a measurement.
{"formula": "Na3PuSb2Te6", "space_group": "C2/m", "property": "relaxed structure and formation energy", "method": {"name": "r²SCAN+rVV10", "program": "dft", "known_error": "On compounds of Pa to Cm in our tests, with or without rVV10, it missed over 50 measured formation enthalpies by 0.07 to 0.08 eV per atom and 147 volumes by 2.2% on average."}, "notes": ["A learned potential took the relaxation's first steps, and DFT finished it. No distortion of lower symmetry was looked for, except any that an order of spins or orbitals brings, so the crystal may be unstable against one.", "The values with spin–orbit coupling rest on a further run, with no atom moved and the spins started along c. All the others leave it out. With Pa to Cm we haven't tested the coupling's effect on the formation energy against measurement, and it can differ much between functionals and between programs.", "The hull is built from a list of measured and predicted phases of these elements, in the same method. Most of those were relaxed by a learned potential and then loosely by DFT, which in a few left the potential's cell as it was.", "In our tests the cohesive energies of Th to Cm missed by up to 1 eV per atom.", "The density takes Pu's mass number as 244.", "A label such as Na1 counts that element's sites, in the structure's order.", "The formation energy is relative to bcc Na, distorted δ-Pu (not its usual form, antiferromagnetic in r²SCAN+rVV10, unlike the real metal), rhombohedral Sb and trigonal Te.", "Our list of phases has no other structure of this formula, so none was compared.", "A partly filled 5f shell has several states in r²SCAN, and a calculation can end in one that is up to 0.1 eV per atom above the lowest, with another gap and another ranking of the magnetic orders.", "The moments on plutonium are the spins alone, without the orbital moment, which opposes the spin and is usually as large or larger. The real moments on plutonium, and their order, may be quite different, or they may vanish. With five 5f electrons plutonium's real moment is about 1 μB at most, and with six it is zero, so a larger spin here doesn't mean a larger real moment.", "Plutonium has no stable isotope, so this crystal is radioactive.", "With moments on an open 5f shell, the gap in r²SCAN+rVV10 was typically one to two thirds of HSE06's in our tests, both without spin–orbit coupling, which may narrow them.", "r²SCAN+rVV10 can choose the wrong magnetic order, or give one to a crystal that really has none."], "caution": "Some of these results are doubtful; see the notes after them.", "values": {"formation_energy_eV_per_atom": -0.805, "energy_above_hull_meV_per_atom": 5, "cohesive_energy_eV_per_atom": 3.11, "band_gap_eV": 0.76, "gap_is_direct": true, "least_direct_gap_eV": 0.76, "density_g_per_cm3": 5.78, "volume_Å3_per_atom": 31.63, "magnetic_order": "ferromagnetic", "kind_of_order_is_decided_in_this_method": false, "net_moment_μB_per_formula_unit": 5.0, "formation_energy_with_spin_orbit_eV_per_atom": -0.788, "band_gap_with_spin_orbit_eV": 0.74, "dimensions_of_bonding": 3, "is_polar": false, "nearest_neighbours_Å": {"Sb–Te": 3.07, "Pu–Te": 3.14, "Na–Te": 3.17}, "neighbours": {"Na1": "6 Te (2 at 3.17 and 4 at 3.26 Å) [NaTe₆ octahedron, angles 86 to 94°]", "Na2": "6 Te (2 at 3.18 and 4 at 3.25 Å) [NaTe₆ octahedron, angles 86 to 95°]", "Pu": "6 Te (4 at 3.14 and 2 at 3.16 Å) [PuTe₆ octahedron]", "Sb": "6 Te (2 at 3.07, 2 at 3.08 and 2 at 3.10 Å) [SbTe₆ octahedron]", "Te1": "2 Sb at 3.10 Å, 1 Pu at 3.16 Å and 3 Na (1 at 3.17 and 2 at 3.25 Å)", "Te2": "2 Sb at 3.07 and 3.08 Å, 1 Pu at 3.14 Å and 3 Na (1 at 3.18, 1 at 3.25 and 1 at 3.26 Å)"}, "lowest_mixture_of_other_formulas": [{"formula": "NaSbTe2", "space_group": "R-3m", "share_of_atoms": 0.667, "formation_energy_eV_per_atom": -0.532, "structure_is_from": "the Materials Project"}, {"formula": "NaPuTe2", "space_group": "R-3m", "share_of_atoms": 0.333, "formation_energy_eV_per_atom": -1.364, "structure_is_from": "Alexandria"}], "energy_above_that_mixture_meV_per_atom": 5}, "structure": {"cell": {"a": 7.667, "b": 13.313, "c": 7.867, "beta": 109.03}, "sites": [["Na", "2a", 0, 0, 0], ["Na", "4g", 0, 0.332, 0], ["Pu", "2d", 0, 0.5, 0.5], ["Sb", "4h", 0, 0.1671, 0.5], ["Te", "4i", 0.239, 0, 0.7388], ["Te", "8j", 0.2477, 0.3298, 0.7342]], "relaxed_in": "r²SCAN+rVV10", "before_relaxation": {"source": "a calculated one from the Alexandria database", "space_group": "C2/m", "cell": {"a": 7.736, "b": 13.418, "c": 7.992, "beta": 108.82}, "sites": [["Na", "2a", 0, 0, 0], ["Na", "4g", 0, 0.33, 0], ["Pu", "2d", 0, 0.5, 0.5], ["Sb", "4h", 0, 0.1663, 0.5], ["Te", "4i", 0.2394, 0, 0.7337], ["Te", "8j", 0.2459, 0.3306, 0.731]]}}, "notes_on_the_results": {"notes": ["Through its 6 Te, each Na shares edges with 6 Na, 2 Pu and 4 Sb, and corners with 2 Pu and 4 Sb. Through its 6 Te, Pu shares edges with 6 Na and 6 Sb, and corners with 6 Na. Through its 6 Te, Sb shares edges with 6 Na, 3 Pu and 3 Sb, and corners with 6 Na.", "The magnetic order is undecided, since the states that were compared may fill their orbitals differently.", "The band gap is direct, at the zone-boundary point k = (0.5, 0.5, 0). Both edges of the gap belong to the majority spin. The conduction bands are as low at the zone-boundary point k = (0.5, 0.5, −0.5), to within 0.01 eV. Here k is in the reciprocal axes of the conventional cell.", "Spin–orbit coupling changes the gap by at most a third, and on average narrows the direct gaps by under a third of the least one, so the bands are taken not to be inverted by it."]}, "run_times": {"relaxation_and_ground_state": ["The learned potential PET-OMat, first guess at the structure, which DFT may not use (12 atoms): 14 s on 4 vCPUs (AMD EPYC).", "r²SCAN+rVV10 single point, 2 runs (12 atoms, spin-polarised): 4.1 min (3×3×3 k-mesh) and 4.2 min (36 k-points, light settings) on 4 vCPUs (Intel Xeon).", "r²SCAN+rVV10 single point, 10 runs (spin-polarised): from 10 s (12 atoms, 40 k-points, light settings) to 3.4 min (24 atoms, 75 k-points) on 16 vCPUs, summing to 18 min.", "r²SCAN+rVV10 single point, 2 runs (24 atoms, 75 k-points, spin-polarised): 12 min each on 32 vCPUs (Intel Xeon).", "r²SCAN+rVV10 relaxation, 3 runs (spin-polarised): from 1.9 min (12 atoms, 60 k-points, 6 steps) to 8.9 min (24 atoms, 32 k-points, 2 steps) on 16 vCPUs, summing to 18 min.", "r²SCAN+rVV10 relaxation, 2 runs (24 atoms, spin-polarised): 10 min (32 k-points, 2 steps) and 25 min (75 k-points, 5 steps) on 32 vCPUs (Intel Xeon).", "r²SCAN+rVV10 single point with band energies, 3 runs (12 atoms, spin-polarised): from 37 s (36 k-points, bands at 17 k-points) to 2.7 min (108 k-points, bands at 97 k-points) on 16 vCPUs, summing to 5.3 min.", "r²SCAN+rVV10+SOC single point with band energies, 2 runs (12 atoms, 36 k-points): 8.8 min (bands at 17 k-points) and 17 min (with a search for the band edges over many further k-points) on 16 vCPUs (Intel Xeon).", "Together these used 50 vCPU-hours."]}}